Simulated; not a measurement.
{"formula": "RbSbSeO6", "space_group": "P312", "property": "band gap", "method": {"name": "HSE06, without phonons or spin–orbit coupling, but for the values that name the coupling", "program": "dft", "known_error": "In our tests on crystals other than halides to which it gave 4 to 6 eV, HSE06 missed 14 measured band gaps by 0.4 eV on average, nearly always too narrow, and 28 edges of absorption by as much, either way."}, "notes": ["HSE06's band edges were sought on its k-mesh, at points where the ground state's bands lie at or near their edges, and where its own levels pointed to a narrower gap. So a place that symmetry doesn't fix is usually taken from those bands, and is only rough.", "The change that spin–orbit coupling makes to the gap is from HSE06 made self-consistent with it.", "Coordinates of k are in the reciprocal axes of the conventional cell."], "structure": {"cell": {"a": 5.065, "c": 6.396}, "sites": [["Rb", "1a", 0, 0, 0], ["Sb", "1d", "1/3", "2/3", 0.5], ["Se", "1f", "2/3", "1/3", 0.5], ["O", "6l", 0.3941, 0.0267, 0.3343]], "relaxed_in": "r²SCAN", "starting_structure": "a calculated one from the Alexandria database"}, "values": {"band_gap_eV": 4.37, "gap_type": "indirect", "valence_top_at": "near k = (0.65, −0.31, 0.45)", "conduction_bottom_at": "Γ", "least_direct_gap_eV": 4.49, "least_direct_gap_at": "Γ", "band_gap_with_spin_orbit_eV": 4.36, "least_direct_gap_with_spin_orbit_eV": 4.48}, "ground_state": {"method": "r²SCAN", "program": "dft", "energy_above_hull_meV_per_atom": 64, "band_gap_eV": 3.2, "band_gap_with_spin_orbit_eV": 3.2, "magnetic_order": "none"}, "run_times": {"this_property": ["HSE06 single point with band energies, 2 runs (9 atoms): 11 s (24 k-points, bands at 1 k-point) and 12 s (48 k-points, bands at 3 k-points) on 16 vCPUs (Intel Xeon).", "HSE06+SOC single point with band energies (9 atoms, 24 k-points, bands at 1 k-point): 77 s on 16 vCPUs (Intel Xeon).", "Together these used 27 vCPU-minutes."]}}